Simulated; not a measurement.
{"molecule": "Al(iBu)3", "what": "The cross section and rate for the ionisation of triisobutylaluminium (TIBA) by electrons, with its polarisability, in the gas", "formula": "C12H27Al", "ligands": {"iBu": "isobutyl"}, "about": "Each species is calculated as one molecule in vacuum, in its lowest form found. Molecules are chosen to fill series, and some have never been made.", "series": ["The ions of AlX3, in the gas", "The ions of AlH₃₋ₙ(iBu)ₙ, in the gas", "The ions of AlMe₃₋ₙ(iBu)ₙ, in the gas", "The ions of Al(iBu)ₙ, in the gas", "The ions of Al(iBu)₃₋ₙClₙ, in the gas"], "method": {"structure": "The lowest form found of the neutral, a singlet, from starts that the learned potential OrbMol-v2 proposed. It was relaxed in ωB97X-D3(BJ), in PySCF.", "cross_section": "The binary-encounter-Bethe (BEB) model of Kim and Rudd (Phys. Rev. A 50, 3954), a formula with no fitted constant, on the binding and kinetic energies of Hartree–Fock orbitals from PySCF 2.15.1. Those are in def2-TZVP. The level with the largest share (98%) of the orbital that ωB97X-D3(BJ)'s ion lacks is moved to ωB97M-V's vertical ionisation energy, as is any that lies above that, and the others keep Hartree–Fock's energies, which are often too deep. The rates depend strongly on those levels, so they're rougher than the peak. It's the total over all the ions that a collision gives, but leaves out excitation followed by autoionisation. Orbitals of like energies are listed together. Atoms beyond Ne have that basis uncontracted, and SBKJC core potentials, after Huo and Kim (Chem. Phys. Lett. 319, 576). Ionisation from those cores is left out.", "on_G₀W₀'s_levels": "The same sum, on ωB97X-D3(BJ)'s orbitals in that basis, with their binding energies from PySCF's G₀W₀ (density-fitted, by analytic continuation), and with no level moved. Each estimates a band of the photoelectron spectrum, without spin–orbit coupling, though beyond about 20 eV a real band often breaks up into satellites. Levels that DFT puts deeper than 40 eV only keep DFT's energies, and are marked so. A level's make-up is Löwdin's, in the free atoms' orbitals.", "dipole_and_polarisability": "ωB97M-V without its VV10 term, in PySCF, with all electrons in x2c-TZVPPall and diffuse functions. The polarisability is the electronic part alone, from the dipole in small static fields."}, "checks_against_measurements": ["On 13 measured peak cross sections of main-group molecules (etchants, CO2 and halides of Si, Ga, Ge and Sn), BEB on Hartree–Fock's levels is off by a mean of 1.54 Å² (20.6%), and it misses the limits that were set beforehand (20% in values, 50% in their differences, and 85% of those with the right sign). Its mean signed error is -9.8%, and its largest is 3.71 Å². Its differences between related molecules are 38% off, and 10 of the 11 that are clearly not zero have the right sign. On those 13, BEB on G₀W₀'s levels is off by 22.7%, and misses the limits too. On 7 more (alcohols, oxides of nitrogen and C2H2), which are too few to judge, the two are off by 12.5% and 20.6%, or 16.1% and 19.5% with a rough value for SiMe4.", "The rates, and the cross sections away from the peak, aren't checked.", "On 240 measured photoelectron bands up to 20 eV, of 50 small closed-shell molecules with no metal (matched in order), G₀W₀ is off by a mean of 0.24 eV (1.6%) and at most 1.0 eV, which passes the limit of 3% that was set beforehand. On 58 measured first bands of closed shells, many with heavy atoms, G₀W₀ is off by a mean of 0.15 eV (1.3%) and at most 0.5 eV, which passes the limit of 3% that was set beforehand. Radicals' aren't checked.", "On 16 measured polarisabilities (of hydrides, halides, three metallocenes and OsO4), ωB97M-V is off by a mean of 0.31 Å³ (3.6%), which passes the limit of 6% that was set beforehand, as do its trends. It had no case like this one, so this counts as unchecked."], "vertical_ionisation_energy_eV": {"ωB97M-V": 8.79, "PBE0-D3(BJ)": 8.43, "r²SCAN-D4": 8.2, "B2GP-PLYP-D3(BJ)": 8.69}, "Hartree–Fock_orbitals_[binding_eV,kinetic_eV,electrons]": [[9.9, 31.5, 4, "moved to the ionisation energy"], [12.3, 30.7, 8], [12.4, 32.8, 6], [13.1, 31.4, 4], [13.5, 28.2, 2], [14.2, 26.6, 8], [14.4, 26.6, 4], [15.3, 27.2, 4], [15.9, 25.5, 6], [16.2, 24.0, 2], [16.9, 24.3, 6], [20.6, 32.3, 6], [24.5, 34.2, 6], [25.1, 34.6, 6], [29.2, 34.3, 6], [305.0, 435.9, 24]], "BEB_cross_section_Å²": {"10 eV": 0.443, "12 eV": 1.18, "15 eV": 4.25, "20 eV": 12.2, "30 eV": 23.9, "50 eV": 33.6, "70 eV": 35.5, "100 eV": 34.3, "200 eV": 26.9, "500 eV": 15.6, "1000 eV": 9.41}, "its_peak": {"eV": 72, "Å²": 35.5}, "BEB_rate_coefficient_for_Maxwellian_electrons_m³_per_s": {"kT = 2 eV": {"value": 8.2e-16, "with_the_methods'_highest_and_lowest_ionisation_energies": [8.2e-16, 1.1e-15]}, "kT = 3 eV": {"value": 6.5e-15, "with_the_methods'_highest_and_lowest_ionisation_energies": [6.5e-15, 7.6e-15]}, "kT = 5 eV": {"value": 4.4e-14, "with_the_methods'_highest_and_lowest_ionisation_energies": [4.4e-14, 4.7e-14]}, "kT = 10 eV": {"value": 2.4e-13, "with_the_methods'_highest_and_lowest_ionisation_energies": [2.4e-13, 2.5e-13]}}, "on_G₀W₀'s_levels": {"G₀W₀_levels_[binding_eV,kinetic_eV,electrons,make-up]": [[9.1, 32.3, 4, "77% C 2p"], [11.5, 31.4, 10, "62% C 2p, 33% H 1s"], [11.6, 34.5, 4, "74% C 2p, 23% H 1s"], [12.3, 32.1, 4, "67% C 2p, 30% H 1s"], [12.6, 28.8, 2, "62% C 2p, 34% H 1s"], [13.2, 27.0, 6, "61% C 2p, 35% H 1s"], [13.6, 27.3, 6, "60% C 2p, 38% H 1s"], [14.2, 27.9, 4, "69% C 2p, 25% H 1s"], [14.8, 26.0, 6, "69% C 2p, 25% H 1s"], [15.1, 24.3, 2, "65% C 2p, 29% H 1s"], [15.7, 24.9, 6, "68% C 2p, 25% H 1s"], [18.5, 32.9, 6, "36% C 2p, 33% H 1s"], [21.4, 35.0, 6, "48% C 2s, 28% H 1s"], [22.2, 35.4, 6, "48% C 2s, 34% H 1s"], [25.1, 35.0, 6, "64% C 2s, 21% H 1s"], [279.1, 435.5, 24, "99% C 1s", "DFT's"]], "BEB_cross_section_Å²": {"10 eV": 0.288, "12 eV": 1.25, "15 eV": 5.57, "20 eV": 14.9, "30 eV": 28.0, "50 eV": 38.0, "70 eV": 39.6, "100 eV": 38.1, "200 eV": 29.5, "500 eV": 17.0, "1000 eV": 10.2}, "its_peak": {"eV": 70, "Å²": 39.6}, "BEB_rate_coefficient_for_Maxwellian_electrons_m³_per_s": {"kT = 2 eV": 9.1e-16, "kT = 3 eV": 7.8e-15, "kT = 5 eV": 5.3e-14, "kT = 10 eV": 2.8e-13}, "agreement": "Its first level, at 9.12 eV, is 4% above ωB97M-V's vertical ionisation energy. Its peak is 12% above that on Hartree–Fock's levels, and its rate at kT = 3 eV is 19% above theirs."}, "in_ωB97M-V": {"dipole_moment_D": 0.13, "mean_polarisability_Å³": 26.3}, "atoms_in_ωB97X-D3(BJ)_Å": "Al 0.000 0.000 0.000; C -2.595 3.306 -1.059; C -1.325 2.528 -0.697; C -0.221 2.788 -1.728; C -1.586 1.018 -0.551; H -2.404 4.390 -1.129; H -3.385 3.148 -0.307; H -2.989 2.969 -2.033; H -0.964 2.911 0.276; H -0.008 3.863 -1.841; H 0.727 2.297 -1.445; H -0.516 2.399 -2.718; H -2.388 0.851 0.196; H -1.992 0.621 -1.501; C 0.513 -1.146 -3.037; C -0.234 -2.071 -2.070; C -0.097 -3.533 -2.507; C 0.245 -1.846 -0.624; H 0.362 -0.081 -2.782; H 0.176 -1.280 -4.077; H 1.597 -1.347 -3.006; H -1.307 -1.806 -2.122; H -0.655 -4.203 -1.834; H 0.962 -3.844 -2.485; H -0.473 -3.690 -3.532; H -0.304 -2.524 0.059; H 1.306 -2.148 -0.537; C 3.687 0.904 2.092; C 2.727 0.336 1.040; C 3.186 0.717 -0.371; C 1.272 0.781 1.276; H 4.720 0.553 1.933; H 3.380 0.611 3.108; H 3.695 2.007 2.051; H 2.765 -0.767 1.114; H 2.551 0.253 -1.147; H 4.222 0.396 -0.567; H 3.141 1.810 -0.512; H 0.959 0.500 2.301; H 1.217 1.886 1.252", "run_times": ["ωB97X-D3(BJ) relaxations of a neutral species, with its vibrations, and its single points in four functionals and with spin–orbit coupling, and its ions at that structure, its Hartree–Fock orbitals and its dipole in small fields, in PySCF (40 atoms): 3,207 s on 16 vCPUs (AMD EPYC).", "ωB97X-D3(BJ) single points of a neutral and its cation, with the neutral's Hartree–Fock orbitals and G0W0 levels, in PySCF (40 atoms): 774 s on 16 vCPUs (AMD EPYC)."]}